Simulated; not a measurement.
{"formula": "CaAgScS3", "space_group": "P2_1/m", "property": "point defect", "of": {"defect": "Ca on Ag's site"}, "method": {"name": "HSE06 supercell at one k-point, with the atoms held where r²SCAN left them after a search in PBEsol, and corrected for its size", "program": "VASP 6.6.1, with our DFT code for the band gap and the permittivities, and pydefect 0.10.1 for the correction"}, "notes": ["Charges from +1 to −1 were calculated, in a supercell of 48 atoms whose images lie 10.0 Å apart. There, at one mean-value k-point, away from Γ, VASP relaxed twelve defect structures with PBEsol, and then, with r²SCAN, the best at each charge that the defect held. A relaxation stops, often at its first step in the second functional, once it is predicted to gain under 4 meV more in the first or 8 meV in the second, and that gain is counted. One that runs out of steps may have up to 50 meV left. The size correction (after Kumagai and Oba) uses a static permittivity of 16 to 30 by axis.", "Only the nearest neighbours are listed, so longer bonds may be left out.", "A shallow level's depth isn't the hybrid's own, since the model takes its mass and permittivity from the study in r²SCAN.", "The remaining notes are on the crystal's structure and ground state.", "r²SCAN puts Cu's and Ag's filled d levels too high, so such a compound's gap is typically 0.6 to 1.1 eV too narrow, and can close."], "caution": "Some of these results are doubtful; see the notes after them.", "values": {"host_band_gap_eV": 1.56, "stable_charges": [1, 0], "transition_levels": [{"charges": "+1/0", "above_valence_band_eV": 1.54, "below_conduction_band_eV": 0.02, "kind": "shallow donor"}]}, "structure": {"cell": {"a": 7.275, "b": 3.821, "c": 9.247, "beta": 106.5}, "sites": [["Ag", "2e", 0.112, 0.25, 0.0909], ["Ca", "2e", 0.26, 0.25, 0.7899], ["Sc", "2e", 0.6886, 0.25, 0.6536], ["S", "2e", 0.0659, 0.25, 0.3445], ["S", "2e", 0.567, 0.25, 0.3654], ["S", "2e", 0.6905, 0.25, 0.9583]], "relaxed_in": "r²SCAN", "starting_structure": "a calculated one from the Open Quantum Materials Database"}, "ground_state": {"method": "r²SCAN", "program": "our DFT code", "energy_above_hull_meV_per_atom": 80, "magnetic_order": "none"}, "notes_on_the_results": {"notes": ["VASP then ran HSE06 on two of the defect's structures and on the perfect cell, with the atoms held. Those are the states that were stable in r²SCAN or might become so, and the hybrid hasn't tested any other charge. The valence-band top is the perfect cell's highest level, moved by r²SCAN's step from its k-point to the true top, and the gap of 1.6 eV is HSE06's by our DFT code.", "As the Fermi level rises through the gap, the defect's charge goes from +1 to 0. (+1/0) is shallow: no deeper state of its electron was found, and a hydrogen-like model with a calculated band mass of 0.58 free-electron masses binds it by roughly 0.018 eV. No negative state was found to be stable in the gap.", "Counting from the valence-band top, the study from r²SCAN's energies, in the same gap, has (+1/0) shallow, about 0.018 eV from the conduction-band bottom by a hydrogen-like model.", "At a charge of +1, it has 4 S at 2.66 to 2.85 Å, 2 Ag at 2.89 Å and 1 Ca at 3.22 Å, where Ag had 4 S at 2.46 to 2.96 Å, 2 Ag at 2.75 Å and 1 Ca at 3.26 Å, and lies 0.6 Å off the site, and 2 Ag atoms have moved 1.1 Å off their sites.", "In HSE06 some of the charge is in a band at a charge of 0, so that state is left out.", "At a charge of −1 the extra electrons spread widely from each of the search's usual starting structures that settled in PBEsol, whose conduction band lies too low. So four distorted starting structures were relaxed again at a k-point where that band lies 0.39 eV higher. None gave a settled structure with those electrons localised in the gap. A DX centre isn't ruled out.", "These further numbers aren't settled. A state at a charge of 0 isn't counted, since some of the charge is in a band. If it is counted, then by HSE06's own states, at +1 and 0, (+1/0) lies 0.29 eV inside the conduction band. The energy of so spread an electron depends on the cell. At its one k-point, the perfect crystal's lowest empty level lies 0.46 eV above the conduction-band bottom, and the electron gains up to 0.13 eV by exchange with itself."], "on_the_method": {"known_error": "This sort of defect wasn't checked systematically, but donors' levels deeper than 0.1 eV were 0.3 eV from measured ones on average, and anion vacancies' 0.5 eV."}}, "run_times": {"this_property": ["Our DFT code, r²SCAN single point (12 atoms, 36 k-points): 8 s on 4 vCPUs (AMD EPYC).", "Our DFT code, HSE06 single point with band energies (12 atoms, 70 k-points, bands at 2 k-points): 2.1 min on 16 vCPUs (AMD EPYC).", "Our DFT code, r²SCAN single point with band energies (12 atoms, 80 k-points, bands at 4 k-points): 8 s on 4 vCPUs (AMD EPYC).", "Our DFT code, r²SCAN DFPT Γ-point phonons, permittivity and Born charges with their ground state (12 atoms, 96 k-points, further k-points of its own for the field's response): 1.7 min on 16 vCPUs (AMD EPYC).", "pydefect, finite-size charge corrections, 11 runs: 2 to 3 s each on 4 vCPUs (AMD EPYC), summing to 24 s.", "Its runs, timed or not, include those on the perfect crystal, and the semilocal search for the defect's structures."]}}